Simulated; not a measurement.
{"series": "One O atom in each repeat of the asymmetric 52.2° boundary (3 -4 0)/(2 -11 10) (Σ75) of Ir (fcc)", "what_changes": "its site, of which the three lowest are chosen and the rest sampled", "about": "These values are gathered from the members' own records, and the series may have further members that aren't given here. A pair of members is compared in the methods that have both. The methods disagree on it if two put it in opposite orders, each by more than any stated margin, and it's otherwise too close to tell if one is within that margin. Signs are counted likewise. A percentage is null where the mean size is within the margin. Agreement between methods doesn't show that they're right.", "quantities": [{"quantity": "the added specific resistance at 300 K, in fΩ m²", "methods_and_checks": ["Plane-wave DFT, of one flat boundary in a small repeat, which r²SCAN relaxed from learned potentials' proposals. Clean, it has about 0.59 fΩ m² in r²SCAN. A resistance is from the Landauer transmission, and leaves out the perfect crystals' ballistic one. We found no usable measurement of what a known amount of an impurity adds to a boundary's resistance. On elemental metals' clean boundaries this method missed its lab check, as in earlier studies, since real polycrystals resisted up to several times as much. These energies haven't been compared with measurements."], "members": [{"member": "number 1 of a learned potential's 132 sites", "r²SCAN": 0.023, "PBEsol": 0.023, "LAK": 0.025, "PBEsol+SOC": 0.024}, {"member": "number 2 of a learned potential's 132 sites", "r²SCAN": 0.01, "PBEsol": 0.007, "LAK": 0.013, "PBEsol+SOC": 0.009}, {"member": "number 3 of a learned potential's 132 sites", "r²SCAN": 0.071, "PBEsol": 0.068, "LAK": 0.077, "PBEsol+SOC": 0.066}, {"member": "number 16 of a learned potential's 132 sites", "r²SCAN": 0.024, "PBEsol": 0.021, "LAK": 0.026, "PBEsol+SOC": 0.021}, {"member": "number 42 of a learned potential's 132 sites", "r²SCAN": 0.049, "PBEsol": 0.049, "LAK": 0.051, "PBEsol+SOC": 0.052}, {"member": "number 68 of a learned potential's 132 sites", "r²SCAN": 0.08, "PBEsol": 0.076, "LAK": 0.085, "PBEsol+SOC": 0.079}, {"member": "number 94 of a learned potential's 132 sites", "note": "The host has changed its form, which the added resistance includes. With the guests taken out again, r²SCAN relaxes it to 0.74 eV a repeat above the clean form, where it has 0.635 fΩ m² against the clean form's 0.587.", "r²SCAN": 0.055, "PBEsol": 0.049, "LAK": 0.063, "PBEsol+SOC": 0.051}, {"member": "number 120 of a learned potential's 132 sites", "r²SCAN": 0.057, "PBEsol": 0.054, "LAK": 0.061, "PBEsol+SOC": 0.052}], "agreement": {"margin": 0.009, "all methods": {"on_each_member's_sign": {"agree": 7, "disagree": 0, "too_close_to_tell": 1}, "on_each_pair's_order": {"agree": 23, "disagree": 0, "too_close_to_tell": 5}}, "PBEsol against r²SCAN": {"on_each_member's_sign": {"agree": 7, "disagree": 0, "too_close_to_tell": 1}, "on_each_pair's_order": {"agree": 23, "disagree": 0, "too_close_to_tell": 5}, "mean_difference": -0.00275, "mean_absolute_difference_as_percent_of_the_mean_size": 6.0, "mean_absolute_difference_in_changes_between_members_as_percent_of_their_mean_size": 7.4}, "LAK against r²SCAN": {"on_each_member's_sign": {"agree": 8, "disagree": 0}, "on_each_pair's_order": {"agree": 23, "disagree": 0, "too_close_to_tell": 5}, "mean_difference": 0.004, "mean_absolute_difference_as_percent_of_the_mean_size": 8.7, "mean_absolute_difference_in_changes_between_members_as_percent_of_their_mean_size": 8.6}, "PBEsol+SOC against r²SCAN": {"on_each_member's_sign": {"agree": 7, "disagree": 0, "too_close_to_tell": 1}, "on_each_pair's_order": {"agree": 23, "disagree": 0, "too_close_to_tell": 5}, "mean_difference": -0.00188, "mean_absolute_difference_as_percent_of_the_mean_size": 6.2, "mean_absolute_difference_in_changes_between_members_as_percent_of_their_mean_size": 11.6}}}, {"quantity": "the segregation energy from the bulk, in eV for each guest, which favours the boundary if negative", "methods_and_checks": ["Plane-wave DFT, of one flat boundary in a small repeat, which r²SCAN relaxed from learned potentials' proposals. Clean, it has about 0.59 fΩ m² in r²SCAN. A resistance is from the Landauer transmission, and leaves out the perfect crystals' ballistic one. We found no usable measurement of what a known amount of an impurity adds to a boundary's resistance. On elemental metals' clean boundaries this method missed its lab check, as in earlier studies, since real polycrystals resisted up to several times as much. These energies haven't been compared with measurements."], "members": [{"member": "number 1 of a learned potential's 132 sites", "r²SCAN": -2.08, "PBEsol": -2.33, "RPBE": -1.92}, {"member": "number 2 of a learned potential's 132 sites", "r²SCAN": -1.96, "PBEsol": -2.18, "RPBE": -1.81}, {"member": "number 3 of a learned potential's 132 sites", "r²SCAN": -1.77, "PBEsol": -1.82, "RPBE": -1.53}, {"member": "number 16 of a learned potential's 132 sites", "r²SCAN": -1.39, "PBEsol": -1.57, "RPBE": -1.25}, {"member": "number 42 of a learned potential's 132 sites", "r²SCAN": -0.99, "PBEsol": -1.06, "RPBE": -0.79}, {"member": "number 68 of a learned potential's 132 sites", "r²SCAN": -0.59, "PBEsol": -0.59, "RPBE": -0.38}, {"member": "number 94 of a learned potential's 132 sites", "note": "The host has changed its form, which the added resistance includes. With the guests taken out again, r²SCAN relaxes it to 0.74 eV a repeat above the clean form, where it has 0.635 fΩ m² against the clean form's 0.587.", "r²SCAN": -0.85, "PBEsol": -0.93, "RPBE": -0.74}, {"member": "number 120 of a learned potential's 132 sites", "r²SCAN": 0.31, "PBEsol": 0.34, "RPBE": 0.4}], "agreement": {"margin": 0.1, "all methods": {"on_each_member's_sign": {"agree": 8, "disagree": 0}, "on_each_pair's_order": {"agree": 27, "disagree": 0, "too_close_to_tell": 1}}, "PBEsol against r²SCAN": {"on_each_member's_sign": {"agree": 8, "disagree": 0}, "on_each_pair's_order": {"agree": 28, "disagree": 0}, "mean_difference": -0.103, "mean_absolute_difference_as_percent_of_the_mean_size": 8.9, "mean_absolute_difference_in_changes_between_members_as_percent_of_their_mean_size": 12.9}, "RPBE against r²SCAN": {"on_each_member's_sign": {"agree": 8, "disagree": 0}, "on_each_pair's_order": {"agree": 27, "disagree": 0, "too_close_to_tell": 1}, "mean_difference": 0.162, "mean_absolute_difference_as_percent_of_the_mean_size": 13.1, "mean_absolute_difference_in_changes_between_members_as_percent_of_their_mean_size": 6.5}}}]}